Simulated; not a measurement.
{"formula": "C7H8ClCuN3O2", "space_group": "P-1", "property": "relaxed structure and formation energy", "method": {"name": "r²SCAN+rVV10", "program": "dft", "known_error": "On molecular and organic crystals with hydrogen in our tests, none with a Hubbard U, it put 14 formation energies 0.1 eV per atom below their measured enthalpies, and made volumes 5% too small, on average. Its competing phases and elements may have used any of our builds. Put on one zero, their energies agreed within 0.13 meV per atom in nine of ten, but about one magnetic run in fifty ended in another state."}, "notes": ["The hull is built from a list of measured and predicted phases of these elements, in the same method. Most of those were relaxed by a learned potential and then loosely by DFT, which in a few left the potential's cell as it was.", "In our tests the cohesive energies of 22 transition metals missed by 0.4 eV per atom on average, and a compound carries its elements' errors in proportion.", "The formation energy leaves out zero-point energy, which matters with so much hydrogen, and in our tests those of compounds rich in N–H bonds lay 0.06 to 0.19 eV per atom below their measured enthalpies.", "The cohesive energy is relative to free atoms, and not to free molecules.", "An organic compound can lie far above the hull and still keep, since its bonds change only over high barriers.", "The groups are judged by their atoms' distances, and leave out bonds to metals.", "A label such as C1 counts that element's sites, in the structure's order.", "The formation energy is relative to fcc Cu, graphite, O₂ molecules, N₂ molecules, H₂ molecules and Cl₂ molecules.", "Our list of phases has no other structure of this formula, so none was compared.", "r²SCAN binds monovalent Cu in oxides too weakly against divalent Cu and the metal, by about 0.1 eV for each Cu atom in our test against measurement. So it makes Cu₂O unstable against CuO and Cu, though the real one is stable. r²SCAN binds monovalent Cu in halides too weakly against divalent Cu and the metal, by 0.3 to 0.5 eV for each Cu atom in our tests against measurement. So it makes the real CuCl, CuBr and CuI unstable, and halides with less Cu too stable.", "Its gap is called direct or indirect in the zone of the magnetic cell, which is twice as large as the crystal's primitive cell and folds its bands.", "Without a U, the gap in r²SCAN+rVV10 of a compound with moments on an open d shell can be several times too narrow.", "r²SCAN+rVV10 can choose the wrong magnetic order, or give one to a crystal that really has none."], "caution": "Some of these results are doubtful; see the notes after them.", "values": {"formation_energy_eV_per_atom": -0.295, "energy_above_hull_meV_per_atom": 210, "cohesive_energy_eV_per_atom": 4.76, "band_gap_eV": 1.68, "gap_is_direct": true, "least_direct_gap_eV": 1.68, "density_g_per_cm3": 2.09, "volume_Å3_per_atom": 9.56, "magnetic_order": "antiferromagnetic", "kind_of_order_is_decided_in_this_method": true, "net_moment_μB_per_formula_unit": 0.0, "covalent_groups_of_non_metals_per_formula_unit": {"C7H8N3O2": 1}, "dimensions_of_bonding": 0, "is_polar": false, "nearest_neighbours_Å": {"N–H": 1.04, "C–H": 1.08, "C–O": 1.23, "C–N": 1.28, "Cu–O": 1.94, "Cu–Cl": 2.29}, "neighbours": {"Cu": "1 O at 1.94 Å, 2 N at 1.97 and 2.00 Å and 2 Cl at 2.29 and 2.67 Å [CuON₂Cl₂ square pyramid]", "C1": "2 H at 1.09 Å (108° apart) and 2 C at 1.51 and 1.53 Å (C–C–C 112°)", "C2": "2 O at 1.23 and 1.30 Å (122° apart) and 1 C at 1.51 Å", "C3, C4 and C7": "1 H at 1.08 to 1.09 Å, 1 N at 1.28 to 1.36 Å and 1 C at 1.38 to 1.43 Å (N–C–C 107 to 114°)", "C5": "2 N at 1.34 and 1.35 Å and 1 C at 1.43 Å", "C6": "2 H at 1.10 Å (107° apart), 1 N at 1.45 Å and 1 C at 1.53 Å (N–C–C 109°)", "O1": "1 C at 1.30 Å and 1 Cu at 1.94 Å (C–O–Cu 126°)", "O2": "1 C at 1.23 Å", "N1": "2 C at 1.34 and 1.36 Å (107° apart) and 1 Cu at 1.97 Å", "N2": "1 H at 1.04 Å and 2 C at 1.35 and 1.36 Å (C–N–C 107°)", "N3": "2 C at 1.28 and 1.45 Å (122° apart) and 1 Cu at 2.00 Å", "H1, H2, H3, H4, H5, H7 and H8": "1 C at 1.08 to 1.10 Å", "H6": "1 N at 1.04 Å, facing 1 O at 1.77 Å (N–H···O 171°)", "Cl": "2 Cu at 2.29 and 2.67 Å (87° apart)"}, "shortest_distances_of_other_pairs_Å": {"Cu–C": 2.75, "Cu–Cu": 3.43}, "lowest_mixture_of_other_formulas": [{"formula": "C", "share_of_atoms": 0.284}, {"formula": "NH4Cl", "space_group": "P-43m", "share_of_atoms": 0.273, "formation_energy_eV_per_atom": -0.706, "structure_is_from": "the Materials Project"}, {"formula": "NH4HCO3", "space_group": "Pccn", "share_of_atoms": 0.227, "formation_energy_eV_per_atom": -0.965, "structure_is_from": "the Materials Project"}, {"formula": "NH4CH2O2N", "space_group": "Ibam", "share_of_atoms": 0.125, "formation_energy_eV_per_atom": -0.731, "structure_is_from": "the Materials Project"}, {"formula": "N2", "space_group": "P4_2/mnm", "share_of_atoms": 0.045, "formation_energy_eV_per_atom": -0.047, "structure_is_from": "the Materials Project"}, {"formula": "Cu", "share_of_atoms": 0.045}], "energy_above_that_mixture_meV_per_atom": 210}, "measured": ["Measured at 193 K: a = 6.866 Å, b = 8.199 Å, c = 8.942 Å, α = 69.32°, β = 76.15° and γ = 71.49° (Inorganic Chemistry, 2000; COD 4321103). The relaxed volume is 4.8% smaller. In the measured cell, the relaxed fractional coordinates put every atom but H within 0.12 Å of its measured place, and every H within 0.36 Å. A measured place of H is often rough, above all where it was found with X-rays, which hardly see H and put it too near the atom that it is bonded to.", "Measured: volume 10.04 Å³/atom (193 K, diffraction)."], "structure": {"cell": {"a": 6.737, "b": 8.184, "c": 8.834, "alpha": 68.25, "beta": 73.52, "gamma": 71.2}, "sites": [["Cu", "2i", 0.2231, 0.4542, 0.0801], ["C", "2i", 0.1375, 0.224, 0.4584], ["C", "2i", 0.2259, 0.1103, 0.3417], ["C", "2i", 0.2422, 0.846, 0.8387], ["C", "2i", 0.2561, 0.9962, 0.8675], ["C", "2i", 0.2811, 0.7663, 0.0937], ["C", "2i", 0.2829, 0.3435, 0.437], ["C", "2i", 0.2958, 0.6426, 0.2573], ["O", "2i", 0.2487, 0.1954, 0.1834], ["O", "2i", 0.2738, 0.9432, 0.3958], ["N", "2i", 0.2582, 0.7046, 0.9805], ["N", "2i", 0.2798, 0.9436, 0.0279], ["N", "2i", 0.2759, 0.4844, 0.2787], ["H", "2i", -0.0186, 0.3098, 0.432], ["H", "2i", 0.1147, 0.1338, 0.5848], ["H", "2i", 0.223, 0.8323, 0.7271], ["H", "2i", 0.2536, 0.1335, 0.7896], ["H", "2i", 0.2334, 0.4037, 0.538], ["H", "2i", 0.2833, 0.0294, 0.0888], ["H", "2i", 0.3186, 0.6849, 0.353], ["H", "2i", 0.4476, 0.2624, 0.441], ["Cl", "2i", 0.2001, 0.4407, 0.8319]], "relaxed_in": "r²SCAN+rVV10", "before_relaxation": {"source": "a measured one from the Crystallography Open Database", "space_group": "P-1", "cell": {"a": 6.866, "b": 8.199, "c": 8.942, "alpha": 69.32, "beta": 76.15, "gamma": 71.49}, "sites": [["Cu", "2i", 0.2249, 0.4501, 0.0811], ["C", "2i", 0.1543, 0.2244, 0.4538], ["C", "2i", 0.2308, 0.111, 0.3385], ["C", "2i", 0.238, 0.8404, 0.847], ["C", "2i", 0.251, 0.9884, 0.8771], ["C", "2i", 0.282, 0.7619, 0.0972], ["C", "2i", 0.2963, 0.3422, 0.434], ["C", "2i", 0.2996, 0.6389, 0.2598], ["O", "2i", 0.2499, 0.195, 0.1846], ["O", "2i", 0.2722, 0.9465, 0.3916], ["N", "2i", 0.258, 0.6989, 0.9862], ["N", "2i", 0.2778, 0.937, 0.0341], ["N", "2i", 0.2834, 0.4831, 0.2779], ["H", "2i", 0.018, 0.296, 0.431], ["H", "2i", 0.145, 0.155, 0.549], ["H", "2i", 0.218, 0.831, 0.755], ["H", "2i", 0.251, 0.092, 0.816], ["H", "2i", 0.263, 0.398, 0.518], ["H", "2i", 0.289, 0.005, 0.077], ["H", "2i", 0.32, 0.677, 0.341], ["H", "2i", 0.442, 0.269, 0.441], ["Cl", "2i", 0.1932, 0.4358, 0.8374]]}}, "notes_on_the_results": {"notes": ["DFT reaches this structure both by itself and after a learned potential has taken the relaxation's first steps. No distortion of lower symmetry was looked for, except any that an order of spins or orbitals brings, so the crystal may be unstable against one.", "Some of its opposed spins lie within one molecule or ion, so they may only be paired there, with no long-range order.", "Through its 1 O, 2 N and 2 Cl, Cu shares an edge with 1 Cu. That count leaves out C.", "The strongest bonds, judged by their lengths, form separate Cu₂C₁₄O₄N₆H₁₆Cl₂ groups, and the shortest contact between those is O–H at 1.77 Å. Between atoms other than H it is O–N at 2.80 Å."]}, "run_times": {"relaxation_and_ground_state": ["The learned potential PET-MAD, first guess at the structure, which DFT may not use (44 atoms): 38 s on 4 vCPUs (AMD EPYC).", "r²SCAN+rVV10 single point, 25 runs: from 7 s (44 atoms, 18 k-points, light settings) to 14 s (88 atoms, 12 k-points, spin-polarised, light settings) on 16 vCPUs, summing to 4.6 min.", "r²SCAN+rVV10 relaxation, 6 runs (spin-polarised): from 33 s (44 atoms, 18 k-points, 12 steps) to 95 s (88 atoms, 60 k-points, 2 steps) on 16 vCPUs, summing to 5.7 min.", "r²SCAN+rVV10 single point with band energies, 2 runs (88 atoms, 60 k-points, spin-polarised): 2.2 min (bands at 55 k-points) and 3.4 min (bands at 23 k-points) on 16 vCPUs.", "Together these used 4.3 vCPU-hours."]}}